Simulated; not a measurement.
{"formula": "NH4V3O8", "space_group": "P2_1/m", "property": "band gap under pressure", "method": {"name": "r²SCAN+rVV10, from cells of slightly less and more volume with the shape and atoms relaxed, at 0 K", "program": "dft", "known_error": "In our tests of r²SCAN on nine mostly stiff crystals without moments, the gap's dE/d ln V was on average 1.0 eV from the measured one and its dE/dP 7 meV per GPa, though a soft crystal's error per GPa can be many times that."}, "notes": ["Its molecules, chains or layers are only weakly bound to one another, so the modulus, and any slope per GPa, is rough.", "The remaining notes are on the crystal's structure and ground state.", "In our tests on thirteen oxides of pentavalent V, the gap in r²SCAN was from 13% narrower than the measured one to 30% wider, and more often wider."], "caution": "Some of these results are doubtful; see the notes after them.", "values": {"gap_slope_with_pressure_meV_per_GPa": 19.8, "gap_slope_with_log_volume_eV": -0.55, "least_direct_gap_slope_with_log_volume_eV": -0.29, "hydrostatic_bulk_modulus_GPa": 27.6}, "structure": {"cell": {"a": 4.939, "b": 8.388, "c": 7.86, "beta": 98.58}, "sites": [["N", "2e", 0.0881, 0.25, 0.4219], ["H", "2e", 0.167, 0.25, 0.5514], ["H", "2e", 0.2516, 0.25, 0.3561], ["H", "4f", 0.0332, 0.6522, 0.6105], ["V", "2e", 0.0671, 0.25, 0.9258], ["V", "4f", 0.4498, 0.5536, 0.1838], ["O", "2e", 0.3985, 0.25, 0.7455], ["O", "2e", 0.8722, 0.25, 0.0695], ["O", "4f", 0.1256, 0.5993, 0.2302], ["O", "4f", 0.3156, 0.0882, 0.9963], ["O", "4f", 0.4105, 0.5649, 0.6702]], "relaxed_in": "r²SCAN+rVV10", "starting_structure": "a measured one from the Crystallography Open Database"}, "ground_state": {"method": "r²SCAN+rVV10", "program": "dft", "energy_above_hull_meV_per_atom": 24, "band_gap_eV": 2.29, "magnetic_order": "none"}, "notes_on_the_results": {"notes": ["With 2% less and more volume (steps of 0.02 in ln V), and the shape and atoms relaxed, the pressure changes by +0.61 and −0.50 GPa, which is a bulk modulus of 27.6 GPa. Each 1% of volume changes a by 0.17%, b by 0.21% and c by 0.73%, and the angles too.", "The r²SCAN+rVV10 gap changes by +11 meV when squeezed and by −11 meV when stretched, so dE/d ln V is −0.55 eV and dE/dP is 19.8 meV per GPa.", "The least direct gap changes by +5 meV when squeezed and by −6 meV when stretched, so its dE/d ln V is −0.29 eV and its dE/dP is 10.4 meV per GPa.", "Its elastic constants didn't settle whether the structure is mechanically stable, and these results are for it with its symmetry kept.", "A slope of under 1 eV in the volume is within the method's error, so even its sign is unsure."]}, "run_times": {"this_property": ["r²SCAN+rVV10 relaxation in a fixed cell, 9 runs (32 atoms, 144 k-points): from 14 s (1 step) to 52 s (7 steps) on 16 vCPUs, summing to 5.2 min.", "r²SCAN+rVV10 single point with band energies, 3 runs (32 atoms, 36 k-points, bands at 56 k-points): 9 to 30 s each on 16 vCPUs (AMD EPYC), summing to 51 s.", "Together these used 98 vCPU-minutes."]}}